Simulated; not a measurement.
{"formula": "Ca6Al2NF", "space_group": "Fm-3m", "property": "plasma frequency and Fermi velocity", "method": {"name": "r²SCAN", "program": "The DFT code and BoltzTraP2 26.3.1", "known_error": "In our tests on 28 metals, its plasma frequencies missed the measured ones by 13% in the median and were mostly too high, most of all in the magnets Fe and FeSn, at 1.7 and 2.6 times the measured."}, "notes": ["BoltzTraP2 interpolated the bands from 220 irreducible k-points. The sums over the Fermi surface are at 300 K, without spin–orbit coupling. The plasma frequency is Drude's, unscreened. All electrons are taken to have one mean free path λ, which isn't calculated. Correlations that make electrons heavier are left out.", "These are the figures of the magnetic order that is given, and can change much with that order.", "The remaining notes are on the crystal's structure and ground state.", "r²SCAN can give a metal moments that are too large, or that the real one lacks, and can choose the wrong order."], "caution": "The crystal's structure or ground state is in some doubt; see the notes after the results.", "structure": {"cell": {"a": 9.806}, "sites": [["Ca", "24e", 0.2409, 0, 0], ["Al", "8c", 0.25, 0.25, 0.25], ["N", "4a", 0, 0, 0], ["F", "4b", 0.5, 0.5, 0.5]], "relaxed_in": "r²SCAN", "starting_structure": "a calculated one from the Alexandria database"}, "values": {"plasma_frequency_eV": 3.61, "rms_fermi_velocity_1e5_m_per_s": 4.15, "resistivity_times_mean_free_path_1e-16_ohm_m2": 18.4, "spin_polarisation_of_current_percent": -18}, "ground_state": {"method": "r²SCAN", "program": "dft", "energy_above_hull_meV_per_atom": 1, "magnetic_order": "ferromagnetic", "kind_of_order_is_decided_in_this_method": false}, "notes_on_the_results": {"notes": ["The mean plasma frequency is 2.32 eV for the majority spin and 2.77 eV for the minority spin, which add in squares. In these sums the two spins have 0.41 and 0.27 states per eV and atom, with root-mean-square velocities of 3.44 and 5.02 × 10⁵ m/s. With one relaxation time, the current's spin polarisation is 18%, in favour of the minority spin.", "The remaining notes are on the crystal's structure and ground state.", "The magnetic order is undecided, since a rougher run with opposed spins, which are slight within the atomic spheres, ended near or below parallel spins and wasn't followed up."]}, "run_times": {"this_property": ["r²SCAN single point with band energies (10 atoms, 7×7×7 k-mesh, bands at 20 k-points, spin-polarised): 21 s on 4 vCPUs (AMD EPYC).", "r²SCAN single point with band energies, 6 runs (10 atoms, 7×7×7 k-mesh, spin-polarised): from 10 s (bands at 45 k-points) to 23 s (bands at 320 k-points) on 16 vCPUs (AMD EPYC), summing to 1.7 min.", "BoltzTraP2, band interpolation and Boltzmann transport, 4 runs (10 atoms, 6 bands): from 5 s (84 irreducible k-points) to 7 s (20 irreducible k-points) on 4 vCPUs (AMD EPYC), summing to 24 s.", "Together these used 31 vCPU-minutes."]}}